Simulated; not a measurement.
{"step": "Al(CH3)2Cl* → Al(CH3)2* + Cl*", "covered_by": "PF3*, 2 in the cell, or 1.9 a nm²", "face": "RuAl(100)", "about": "Part of a network of reactions for the thermal atomic layer deposition of RuAl on itself. The slab was cut from the crystal at rev-vdW-DF2's lattice (a = 2.993 Å), and is 8.8 Å thick, with its lowest 57% of atoms held and Al outermost. In rev-vdW-DF2 it had the lowest surface energy of 8 endings of 5 low-index faces that aren't polar, each in its smallest cell, at chemical potentials midway between those of the film's equilibria with its two neighbouring solids. In rev-vdW-DF2's tests of this slab with Cl, CO and an adatom, a finer k-mesh than the energies' moved an energy of adsorption by up to 0.02 eV (0.9%), a wider cell (where the site was the same) by 0.02 eV (0.9%), and more held layers by 0.02 eV (1.2%), where the percentages are of those energies' mean size.", "method": "Plane-wave PAW DFT in our DFT code. rev-vdW-DF2 made the structures and vibrations, from starts that learned potentials proposed, and r²SCAN+rVV10, optB88-vdW and RPBE are single points on those structures. optB88-vdW is close kin to rev-vdW-DF2, so their agreement shows little. RPBE has no dispersion, so it binds large fragments too weakly, to the slab and to each other. A star marks what is adsorbed. Energies are electronic, with no zero-point energy unless they say so. PET-MAD ran with D3 dispersion. The slab is Al48Ru36, with its lowest 48 atoms held, in a cell of 1.07 nm² by 25 Å, with a dipole correction. Its k-mesh is 2×2 shifted for structures and 3×3 for energies, which are extrapolated from a Gaussian smearing of 0.2 eV. Each energy had a search for lower electronic states. rev-vdW-DF2's also tested for a magnet, and the other methods have spin only where it found one. In a bond or a structure the slab's atoms are marked (s) and the layer's (l), and z is from the slab's highest atom under the layer alone. Atoms count as bonded within 1.22 times the sum of their covalent radii plus 0.1 Å, and hollows of different stacking aren't told apart. Wavenumbers are with the slab held still, so by the reduced mass the stretch of a bond to one of its atoms is too low, by up to about half where that atom is much the lighter. The layer is held still too, so the stretch of a heavy atom's bond to one of its light atoms can be several times too low. The layer's copies are spectators, and whatever the equation names is added to them. Every structure has that same count, which stay whole on the slab but are arranged anew, and its energy is taken against the layer alone, as its own search arranged it, which needn't be the lowest way. What is added can squeeze the spectators into the rest of a small cell, which can cost more than on a wide face at this coverage. Only a metal atom that is added, bare or in a complex, may bond to spectators, and not if one of its ligands is their like. Any other bond to one counts as another species, and so as another step. Whether such a layer would form, or last at a process's temperature, isn't tested here. Each reactant and product is at its lowest found, in a cell of its own with the whole layer. But Al(CH3)2Cl* was sought by landing the free molecule, so a lower form may lie behind a barrier. A path may pass through such a form, and the values still count from the given one.", "the_layer_alone_in_rev-vdW-DF2": {"copies_by_their_bonds": {"F to 1 Al (×2); P to 4 Al": 2}}, "search": "The learned potential PET-MAD began 18 scans and 40 guesses with the bonds half made, tried tops in 64 further arrangements of the spectators, and refined the lowest. DFT tried 1 of its lowest paths, and a lower one may exist. Moves between sites, of the spectators too, are taken to be faster than the step.", "known_errors": ["Against 15 barriers of small molecules on Ru, Rh, Ir and NiAl, derived from measurements (three are those of functionals that match molecular beams, one of them RPBE), the mean absolute error was 0.41 eV (46% of the mean size) in rev-vdW-DF2, 0.50 (55%) in r²SCAN+rVV10, 0.35 (39%) in optB88-vdW and 0.16 (18%) in RPBE. On average rev-vdW-DF2 put the 7 from the gas 0.56 eV (77%) too low, the 5 splittings on the surface 0.29 eV (31%) too low and the 3 recombinations 0.28 eV (22%) too high. In rev-vdW-DF2, 29 differences between them of over 0.2 eV (0.87 on average) were 58% off, and 86% had the right sign. So rev-vdW-DF2 missed our pass mark (0.2 eV and 25%, with differences under 50% off and 85% right in sign). RPBE met it. Trends between faces are barely tested. No measured case had a halogen, a precursor or a large ligand, or was on Mo or a silicide.", "In all 26 whole reactions that were checked against tabulated enthalpies (of metal halides, carbonyls and RuO₄), all four methods put the way from the gaseous precursor to the film too far uphill, by a mean 1.6 to 1.9 eV a molecule (47% to 57% of the mean size). Their spread doesn't show this error, and how it's shared among the steps is unknown.", "That check is of clean faces. Among spectators only two values were checked, water's binding among O on Ru and CO's barrier to burning among O on Rh (with 0.44 of a layer, against the measured 0.5), and the mean absolute error was 0.18 eV (20% of the mean size) in rev-vdW-DF2, 0.33 (37%) in r²SCAN+rVV10, 0.18 (21%) in optB88-vdW and 0.27 (30%) in RPBE. These are too few for a pass.", "A lower arrangement may exist. A fragment that is no step's reactant has seldom had such a start.", "Of 161 random states and tops on covered faces, a search twice as long from another seed found one lower by over 0.1 eV for 29 (18%), by 1.12 eV at most, and only a higher one for 25. It found one for 1 of the 2 that had none.", "In 14 random cases with no spin in the narrower cells, VASP's r²SCAN+rVV10 gave the saddles' heights over their two ends within 0.008 eV of this program's on average (1.0% of their mean size), and 0.04 eV at worst."], "outcome": "The top is a saddle that was converged on DFT's forces, with a negative curvature along its mode. DFT relaxations from its two sides gave the structures before and after it. Those could stop at 0.05 eV/Å, so either may be a shelf and no true minimum.", "top_above_the_reactants_eV": {"covered": {"rev-vdW-DF2": 0.45, "r²SCAN+rVV10": 0.53, "optB88-vdW": 0.44, "RPBE": 0.41, "range": "0.12 eV, 26% of their mean size (0.09 eV without RPBE)"}, "clean": {"rev-vdW-DF2": 0.54, "r²SCAN+rVV10": 0.67, "optB88-vdW": 0.51, "RPBE": 0.46}}, "top_above_the_free_molecule_eV": {"covered": {"rev-vdW-DF2": -1.52, "r²SCAN+rVV10": -1.66, "optB88-vdW": -1.58, "RPBE": -0.44, "range": "1.22 eV, 94% of their mean size (0.14 eV without RPBE)", "signs": "agree"}, "clean": {"rev-vdW-DF2": -1.24, "r²SCAN+rVV10": -1.28, "optB88-vdW": -1.28, "RPBE": -0.42}}, "rise_of_the_top_from_the_clean_face_eV": {"rev-vdW-DF2": -0.28, "r²SCAN+rVV10": -0.38, "optB88-vdW": -0.31, "RPBE": -0.03, "range": "0.35 eV, 140% of their mean size (0.10 eV without RPBE)", "signs": "too near zero to tell"}, "entrance": "PET-MAD pressed the molecule through the layer onto the slab and lifted it off in several ways, and DFT relaxed only the highest point of the lowest one or two, with the height of its centre held and springs that keep its bonds from stretching far, which can raise it. A point whose layer then moved by over 0.8 Å is passed over, so the easiest way in may be lower. It lay 4.8 Å from the slab, and at -0.24 eV against the free molecule in rev-vdW-DF2. So no clear barrier over the gas was seen, but the potential may hide one further in.", "rates": {"about": "By transition-state theory, at kT/h over the highest in free energy of the top and the two sides, with no tunnelling, diffusion or count of equivalent paths. Where two fragments meet, a constant is per site, and is to be multiplied by both coverages. The adsorbate's atoms vibrate harmonically on a rigid slab, with imaginary modes and those under 50 cm⁻¹ raised to that, which understates the entropy of what is loosely bound. They leave out the layer's own vibrations and the entropy of its arrangements. The products apart have no energy here, so no rise to them is counted.", "°C": [200, 300, 400], "forward": {"rev-vdW-DF2_zero_point_change_to_the_top_eV": -0.02, "rev-vdW-DF2_prefactor_over_the_top_at_300_°C_per_s": "9.3e+12", "log10_rate_constant_per_s": {"rev-vdW-DF2": [8.4, 9.2, 9.8], "r²SCAN+rVV10": [7.6, 8.5, 9.2], "optB88-vdW": [8.5, 9.3, 9.9], "RPBE": [8.8, 9.5, 10.1], "range": [1.2, 1.0, 0.9], "range_without_RPBE": [0.9, 0.8, 0.7]}}, "from_the_gas": {"about": "Of an ideal gas that is trapped at every collision, and then either leaves or takes this step, on 15 sites a nm². It assumes a free way to where the path begins, which may be a ready hole in the layer, so the real chance may be orders of magnitude lower.", "collisions_per_site_and_s_at_10_Pa": [8400.0, 7600.0, 7000.0], "log10_chance_per_collision_if_the_way_in_is_free": {"rev-vdW-DF2": [0.0, 0.0, 0.0], "r²SCAN+rVV10": [0.0, 0.0, 0.0], "optB88-vdW": [0.0, 0.0, 0.0], "RPBE": [-1.7, -2.4, -2.8], "range": [1.7, 2.4, 2.8], "range_without_RPBE": [0.0, 0.0, 0.0]}}}, "in_rev-vdW-DF2": {"apart": {"Al(CH3)2Cl*": "Al to 4 Al and 1 Ru; C to 1 Al; Cl to 1 Al", "Al(CH3)2*": "Al to 4 Al and 1 Ru; C to 1 Al"}, "along_the_path": {"before": {"eV_against_the_top_on_the_structures_mesh": -0.45, "parting_Al1–Cl10_Å": 2.36, "bonded": "Al to 4 Al and 1 Ru; C to 1 Al; Cl to 1 Al"}, "top": {"eV_against_the_top_on_the_structures_mesh": 0.0, "parting_Al1–Cl10_Å": 3.5, "bonded": "Al to 4 Al and 1 Ru; C to 1 Al; Cl to 2 Al"}, "after": {"eV_against_the_top_on_the_structures_mesh": 0.0, "parting_Al1–Cl10_Å": 3.69, "bonded": "Al to 4 Al and 1 Ru; C to 1 Al; Cl to 2 Al"}}, "at_the_top": {"bonds_to_the_slab_Å": {"Al1–Ru(s)": [2.48], "Al1–Al(s)": [2.59, 2.79, 2.94, 3.03], "C2–Al(s)": [2.22], "Cl10–Al(s)": [2.33, 2.67]}, "own_bonds_Å": {"Al1–C2": 2.12, "Al1–C6": 1.96}, "bader_charge_e": -0.34, "bader_charges_e": {"Al1": 1.99, "C2": -0.93, "C6": -0.74, "Cl10": -0.83}, "work_function_eV": {"the_layer_alone": 5.1, "with_it": 4.99}, "wavenumbers_cm-1": "38i 64 81 101 110 127 179 198 223 236 242 299 435 515 611 633 638 678 1178 1215 1372 1382 1389 1397 2888 2932 2933 2979 3010 3011", "to_the_nearest_spectators_Å": ["H7–P(l) 3.21", "Al1–P(l) 4.12"], "structure_Å": "Al1 0.00 0.00 1.61; C2 -0.52 1.94 2.29; H3 -1.27 1.52 2.99; H4 -0.93 2.95 2.07; H5 0.40 2.14 2.86; C6 0.53 -0.92 3.26; H7 1.34 -1.64 3.08; H8 -0.32 -1.48 3.69; H9 0.88 -0.20 4.01; Cl10 -3.00 -1.76 2.01; Ru(s) -0.07 -0.27 -0.86; Al(s) -2.35 -0.76 0.00; Al(s) -0.56 2.01 0.07; Al(s) 2.25 0.19 -0.02; Al(s) 0.38 -2.55 0.01; Al(s) -3.80 -3.10 -0.16; P(l) 0.69 -4.50 1.77; P(l) 4.08 0.55 1.78"}}, "doubts": ["Some of these results are doubtful; see the notes after them."], "notes_on_the_results": {"doubts": ["In rev-vdW-DF2 1 of 6 starts of Al(CH3)2Cl* didn't stay as they were. The lowest of those bonded to a spectator, or changed or pushed off one, 0.22 eV above the given state."]}, "run_times": ["a search for a fragment's layers with the learned potential PET-MAD (100 atoms): 693 s on 16 vCPUs (AMD EPYC).", "anneals by molecular dynamics, and relaxations with a learned potential, and not DFT (92 atoms): 126 s on one shared H100.", "relaxations with a learned potential, and not DFT (92 atoms): 1 s on one shared H100.", "rev-vdW-DF2 relaxation of a slab in our DFT code, 5 runs (92 atoms): 71 to 91 s each on 16 vCPUs (AMD EPYC).", "rev-vdW-DF2 single point on a slab in our DFT code, with a search for lower electronic states, 3 runs (92 to 102 atoms): 28 to 383 s each on 16 vCPUs (AMD EPYC, Intel Xeon).", "a search for a fragment's poses with the learned potential PET-MAD (94 atoms): 673 s on 16 vCPUs (AMD EPYC).", "a search for a step's saddles with the learned potential PET-MAD, 2 runs (94 to 102 atoms): 1,490 to 1,886 s each on 16 vCPUs (AMD EPYC, Intel Xeon).", "a search for a fragment's poses among spectators with the learned potential PET-MAD (102 atoms): 950 s on 16 vCPUs (Intel Xeon).", "rev-vdW-DF2 search for a saddle and its ends in our DFT code, with the learned potential PET-MAD choosing the steps (102 atoms): 866 s on 16 vCPUs (Intel Xeon).", "r²SCAN+rVV10 single point on a slab in our DFT code, with a search for lower electronic states, 2 runs (92 to 102 atoms): 184 to 206 s each on 16 vCPUs (AMD EPYC).", "optB88-vdW single point on a slab in our DFT code, with a search for lower electronic states, 2 runs (92 to 102 atoms): 58 to 146 s each on 16 vCPUs (AMD EPYC, Intel Xeon).", "RPBE single point on a slab in our DFT code, with a search for lower electronic states, 2 runs (92 to 102 atoms): 41 to 83 s each on 16 vCPUs (AMD EPYC, Intel Xeon).", "rev-vdW-DF2 force constants of an adsorbate by finite differences in our DFT code, 2 runs (102 atoms): 576 to 596 s each on 16 vCPUs (Intel Xeon)."]}